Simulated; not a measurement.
{"formula": "NiAlAtO6", "space_group": "P4_2nm", "property": "band gap", "method": {"name": "HSE06, without phonons or spin–orbit coupling, but for the values that name the coupling", "program": "dft", "known_error": "In our tests on 44 magnetic insulators of 3d metals, HSE06 missed the measured gap, mostly an edge of absorption, by 0.7 eV on average, and was usually too wide."}, "notes": ["Whether the gap is direct is judged in the zone of the magnetic cell, which is twice as large as the crystal's primitive cell and folds its bands.", "HSE06 can hold up moments and open a false gap in a compound that is really a metal, as many with one d electron or a mixed valence are.", "That is with the moments along c, and is only an estimate, since a magnet's band edges may be other states in the two methods.", "The remaining notes are on the crystal's structure and ground state.", "Nearly all the compounds of At from which the hull is built are copies of like elements' compounds, so a missing competing phase is likelier than usual.", "Spin–orbit coupling, left out unless a result names it, is strong in At. In our r²SCAN tests it raised four astatides' formation energies by 0.2 eV per At atom, lowered KAtF₄'s by as much, and narrowed the astatides' gaps by up to 0.9 eV.", "r²SCAN+U can choose the wrong magnetic order, or give one to a crystal that really has none."], "caution": "The crystal's structure or ground state is in some doubt; see the notes after the results.", "values": {"band_gap_eV": 1.03, "gap_type": "indirect", "least_direct_gap_eV": 1.07, "band_gap_with_spin_orbit_eV": 1.07, "sizes_of_the_largest_moments_within_atomic_spheres_μB": {"Ni": 1.7}}, "structure": {"cell": {"a": 4.611, "c": 9.096}, "sites": [["Ni", "2a", 0, 0, 0], ["Al", "2a", 0, 0, 0.3305], ["At", "2a", 0, 0, 0.6668], ["O", "4c", 0.1909, 0.1909, 0.4928], ["O", "4c", 0.2046, 0.2046, 0.8319], ["O", "4c", 0.1911, 0.1911, 0.174]], "relaxed_in": "r²SCAN+U (U = 2.4 eV on Ni)", "starting_structure": "a guess, made by putting other elements into another crystal's structure, with its cell estimated from like compounds, by learned potentials and a fit to DFT's volumes"}, "ground_state": {"method": "r²SCAN+U", "program": "dft", "energy_above_hull_meV_per_atom": 95, "band_gap_eV": 0.19, "band_gap_with_spin_orbit_eV": 0.23, "magnetic_order": "antiferromagnetic"}, "notes_on_the_results": {"notes": ["The gap with spin–orbit coupling is HSE06's, plus the 0.04 eV that the coupling adds to the gap in r²SCAN+U on this structure.", "The coupling changes the ground state's gap by at most a third, and on average narrows its direct gaps by under a third of the least one, so the bands are taken not to be inverted by it.", "The remaining notes are on the crystal's structure and ground state.", "The ground state's band edges weren't searched for again with spin–orbit coupling, so its gap with that may be too wide."]}, "run_times": {"this_property": ["HSE06 single point with band energies, 2 runs (36 atoms, 20 k-points, spin-polarised): 3.7 min (bands at 5 k-points) and 6.1 min (bands at 7 k-points) on 16 vCPUs (Intel Xeon)."]}}